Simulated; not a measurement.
{"formula": "RhAsO4", "space_group": "I4_1md", "property": "Seebeck coefficient against doping and temperature", "of": {"carriers": "electrons"}, "method": {"name": "Boltzmann equation at a constant relaxation time, on HSE06's bands with spin–orbit coupling, as our own script fitted them to its levels and r²SCAN's", "program": "The DFT code and BoltzTraP2 26.3.1", "known_error": "In our tests on 16 doped crystals with gaps under 1 eV in r²SCAN, it missed 66 measured coefficients by 20 μV/K in the median, and nine in ten by under 70."}, "notes": ["BoltzTraP2 interpolated the bands from 123 k-points that symmetry leaves distinct, and misses further points near the edges by about 1 meV.", "Each mass is that of one parabolic band with as many electrons and the same conductivity or Seebeck coefficient.", "The values without an axis are for grains of all orientations side by side.", "While one sign of carrier conducts, the coefficient depends on how the relaxation time changes with energy, and not on its length. The second set of values has scattering in proportion to the density of states, which in doped crystals missed measurements by more, nearly always falling short, and sometimes had the wrong sign.", "The highest power factor is sought among the dopings of 10¹⁷ to 10²¹ per cm³ that give the coefficient the carriers' own sign, and leave the Fermi level within 0.5 eV of the gap.", "Doping only moves the Fermi level in the static crystal's bands, which is crude at 10²¹ per cm³. Phonon drag and polarons are left out, and whether the crystal can be so doped or so heated isn't calculated."], "caution": "Some of these results are doubtful; see the notes after them.", "structure": {"cell": {"a": 6.349, "c": 5.949}, "sites": [["Rh", "4a", 0, 0, 0], ["As", "4a", 0, 0, 0.4879], ["O", "8b", 0, 0.1876, 0.2619], ["O", "8b", 0, 0.1899, 0.7242]], "relaxed_in": "r²SCAN", "starting_structure": "a calculated one from the Materials Project"}, "values": {"net_doping_per_cm3": [1e+18, 1e+19, 1e+20, 1e+21], "seebeck_coefficient_microvolt_per_K": {"300 K": [-427, -235, -81, null], "600 K": [-518, -322, -142, null], "900 K": [-571, -374, -186, null]}, "seebeck_coefficient_with_scattering_by_density_of_states_microvolt_per_K": {"300 K": [-377, -190, -55, null], "600 K": [-469, -274, -104, null], "900 K": [-521, -324, -141, null]}, "seebeck_coefficient_by_axis_microvolt_per_K": {"a": {"300 K": [-426, -234, -81, null], "600 K": [-517, -321, -141, null], "900 K": [-570, -372, -185, null]}, "c": {"300 K": [-432, -239, -84, null], "600 K": [-523, -326, -146, null], "900 K": [-576, -379, -191, null]}}, "conductivity_over_relaxation_time_1e18_per_ohm_m_s": {"300 K": [0.05, 0.49, 4.7, null], "600 K": [0.048, 0.48, 4.6, null], "900 K": [0.046, 0.46, 4.5, null]}, "conductivity_over_relaxation_time_by_axis_1e18_per_ohm_m_s": {"a": {"300 K": [0.061, 0.61, 5.8, null], "600 K": [0.059, 0.59, 5.7, null], "900 K": [0.057, 0.56, 5.5, null]}, "c": {"300 K": [0.026, 0.26, 2.6, null], "600 K": [0.026, 0.26, 2.6, null], "900 K": [0.026, 0.26, 2.5, null]}}, "undoped_seebeck_coefficient_microvolt_per_K": {"900 K": -710}, "undoped_seebeck_coefficient_with_scattering_by_density_of_states_microvolt_per_K": {"900 K": -834}, "undoped_seebeck_coefficient_by_axis_microvolt_per_K": {"a": {"900 K": -739}, "c": {"900 K": -593}}, "undoped_conductivity_over_relaxation_time_1e18_per_ohm_m_s": {"900 K": 0.0012}, "undoped_conductivity_over_relaxation_time_by_axis_1e18_per_ohm_m_s": {"a": {"900 K": 0.0015}, "c": {"900 K": 0.00072}}, "undoped_carriers_of_each_sign_per_cm3": {"900 K": 2.4e+16}, "fermi_level_above_the_conduction_band_bottom_eV": {"300 K": [-0.06, 0.0, 0.12, null], "600 K": [-0.18, -0.06, 0.1, null], "900 K": [-0.32, -0.14, 0.07, null]}, "conductivity_mass_in_electron_masses": {"300 K": [0.57, 0.57, 0.59, null], "600 K": [0.59, 0.59, 0.61, null], "900 K": [0.61, 0.61, 0.62, null]}, "seebeck_mass_in_electron_masses": {"300 K": [0.6, 0.6, 0.61, null], "600 K": [0.6, 0.61, 0.61, null], "900 K": [0.61, 0.61, 0.61, null]}, "highest_power_factor_over_relaxation_time_1e10_W_per_m_K2_s": {"300 K": 3.4, "600 K": 9.4, "900 K": 17}, "doping_at_that_power_factor_per_cm3": {"300 K": 4e+19, "600 K": 1e+20, "900 K": 2e+20}, "seebeck_coefficient_at_that_power_factor_microvolt_per_K": {"300 K": -129, "600 K": -134, "900 K": -140}, "gap_of_these_bands_eV": 1.5}, "ground_state": {"method": "r²SCAN", "program": "dft", "energy_above_hull_meV_per_atom": 0, "magnetic_order": "none"}, "notes_on_the_results": {"notes": ["The bands are r²SCAN's, corrected by a fit to HSE06's own levels at 42 k-points. Near the edges the fit misses a point that is left out of it by about 3 meV, on average.", "The bands have a gap of 1.50 eV, against a gap of 0.26 eV in r²SCAN with spin–orbit coupling.", "Within 0.3 eV of their bottom, the conduction bands have minima at Γ (one valley).", "The undoped values hang on the gap, and the coefficient above all on the assumption that electrons and holes have the same relaxation time. At 900 K they hold only for a perfect crystal, since a real one's defects can outnumber so few carriers. At 900 K the coefficient can be tens of μV/K off, since the sums count no state over 18 kT from the Fermi level. At 300 and 600 K the gap is too wide for the sums to give them.", "A null Seebeck coefficient at one doping is where the Fermi level would lie over 0.5 eV beyond the gap, which wasn't calculated.", "The remaining notes are on the crystal's structure and ground state.", "In r²SCAN, a gap as narrow as this crystal's is often half the real one, or less."]}, "run_times": {"this_property": ["r²SCAN+SOC single point with band energies, 5 runs (12 atoms, 192 k-points): from 9 s (bands at 6 k-points) to 29 s (bands at 97 k-points) on 16 vCPUs (AMD EPYC), summing to 80 s.", "Gaussian-process model of a hybrid's correction to the bands, 3 runs: 1 to 2 s each on 4 vCPUs (AMD EPYC), summing to 4 s.", "HSE06+SOC single point with band energies, 2 runs (12 atoms, 3×3×3 k-mesh, light settings): 54 s (bands at 20 k-points) and 59 s (bands at 16 k-points) on 16 vCPUs (AMD EPYC).", "BoltzTraP2, band interpolation and Boltzmann transport (12 atoms, 12 bands, 123 irreducible k-points): 11 s on 4 vCPUs (AMD EPYC).", "BoltzTraP2, band interpolation and search for valleys (12 atoms, 12 bands, 123 irreducible k-points): 4 s on 4 vCPUs (AMD EPYC).", "Together these used 53 vCPU-minutes."]}}